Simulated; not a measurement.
{"formula": "Ba2Pd4AuIn3", "space_group": "P-4m2", "property": "orbital make-up of the electronic states", "method": {"name": "r²SCAN, with Löwdin's projections of the states", "program": "our DFT code", "known_error": "In our tests on 61 crystals, our DFT code and VASP agreed within 0.05 eV on a centre and 1 point on a share nine times in ten, but another choice of orbitals often changes a share by 10 to 60% of itself, and typically moves a centre by 0.1 eV, or by 0.3 for an early metal's d and 0.7 for a metal's p."}, "notes": ["Our DFT code projects the states on free atoms' orbitals, made orthogonal by Löwdin's method, and our own script averages over energy, so counts and shares are approximate.", "A shell's centre is the mean energy of the middle 80% of its filled states, over all its element's atoms, and its marks are the means around their 10% and 90% points. Its count includes its share of the bonds, so a formally empty shell has one too.", "Energies are from the Fermi level, and states are counted down to −12 eV, or −17 for Ba 5p, In 5s and In 5p. A shell may have gaps between its marks, so its centre is a mean and needn't be a level. Weight in a distant band can pull a mark far out, and the centre too.", "Densities of states are of both spins, and are converged to about 5%, except beside narrow peaks and in dips. Those at the Fermi level are averaged over about 0.1 eV, so beside a steep edge they take in its tail.", "The rest of the states lies in shells that aren't named, such as most elements' outer s, or in no orbital, as between the atoms. Most metals' empty p shells aren't projected on, so their neighbours' counts and shares take in part of that weight.", "The empty d shell of Ba is projected on for the shares, and not for the counts.", "The d shell of Ba is wide enough to take in part of the neighbours' states, so its weight at the Fermi level can be too high.", "These states are calculated without spin–orbit coupling, which would split Au 5d, Ba 5p and In 5p."], "values": {"filled_shells": {"Ba 5p": {"electrons_per_atom": 6.0, "centre_eV": -13.65, "lower_mark_eV": -13.7, "upper_mark_eV": -13.2}, "Pd 4d": {"electrons_per_atom": 9.5, "centre_eV": -2.8, "lower_mark_eV": -4.1, "upper_mark_eV": -1.8}, "Au 5d": {"electrons_per_atom": 9.8, "centre_eV": -4.14, "lower_mark_eV": -4.7, "upper_mark_eV": -2.0}, "In 5s": {"electrons_per_atom": 1.4, "centre_eV": -5.56, "lower_mark_eV": -7.0, "upper_mark_eV": -1.4}, "In 5p": {"electrons_per_atom": 2.1, "centre_eV": -2.44, "lower_mark_eV": -5.8, "upper_mark_eV": -0.3}}, "states_at_the_fermi_level_per_eV_per_atom": 0.47, "mean_states_per_eV_per_atom_in_ranges_from_the_fermi_level": {"−1.5 to 0 eV": 0.46, "−0.3 to 0 eV": 0.43, "0 to 0.3 eV": 0.53, "0 to 1.5 eV": 0.53}, "shares_at_the_fermi_level_percent": {"In 5p": 45, "Ba 5d": 20, "Pd 4d": 16, "In 5s": 5, "Au 5d": 2, "the rest": 13}, "states_at_the_fermi_level_per_eV_per_atom_of_its_element": {"Ba 5d": 0.48, "Pd 4d": 0.19, "Au 5d": 0.079, "In 5s": 0.074, "In 5p": 0.7}}, "structure": {"cell": {"a": 4.776, "c": 10.642}, "sites": [["Ba", "2g", 0, 0.5, 0.2501], ["Pd", "1a", 0, 0, 0], ["Pd", "1b", 0.5, 0.5, 0], ["Pd", "2g", 0, 0.5, 0.631], ["Au", "1c", 0.5, 0.5, 0.5], ["In", "1d", 0, 0, 0.5], ["In", "2g", 0, 0.5, 0.8837]], "relaxed_in": "r²SCAN", "starting_structure": "a calculated one from the Alexandria database"}, "ground_state": {"method": "r²SCAN", "program": "our DFT code", "energy_above_hull_meV_per_atom": 84, "magnetic_order": "none"}, "notes_on_the_results": {"notes": ["Within 1.5 eV of the Fermi level the density of states, per eV and atom and averaged over about 0.1 eV, is highest (0.58) at +0.90 eV. Within 1.5 eV of the Fermi level it is lowest (0.36) at −0.40 eV."]}, "run_times": {"this_property": ["Our DFT code, r²SCAN single point with density of states, 2 runs (10 atoms, 256 k-points, 1,372-point k-mesh for the density of states): 30 to 38 s each on 16 vCPUs (AMD EPYC).", "Of these, the runs added for the analysis of the shells (methods run: r²SCAN) used 10 vCPU-minutes.", "Of these, the runs added for the analysis of the Fermi level (methods run: r²SCAN) used 8.0 vCPU-minutes.", "A calculation may also rest on runs that weren't added for it."]}}